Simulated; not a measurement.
{"property": "how strain changes a point defect's energies", "host": "θ-phase CuAl2", "formula": "CuAl2", "defect": "vanadium on a site of Al", "symbol": "V_Al", "method": "Plane-wave PAW DFT, in a supercell of 96 sites with 6×6×6 k-points, Methfessel–Paxton smearing of 0.2 eV and the defect's own symmetry, at 0 K and without vibrations, dispersion or spin–orbit coupling. It started on that site and was rattled and relaxed, and no other site was searched. PBEsol relaxed the atoms to 0.005 eV/Å without strain, and to 0.01 at each strain of the series. r²SCAN and RPBE each moved the atoms again, without strain. Each method has its own lattice and elastic constants, and its cutoff's middle is 390 eV in PBEsol, 450 eV in r²SCAN and 390 eV in RPBE. Each relaxed cell was searched for lower electronic states of that symmetry. A strained one starts from the unstrained structure and magnetic order, so another form may come lower under strain. Dipoles come from the stress less the perfect supercell's, averaged over the defect's own symmetry.", "known_error": "On about 4×4×4 k-points the main method (PBEsol, or RPBE in Fe, Co and Ni) missed 63 measured volumes of solutes and vacancies in elemental metals by just over 25% of their mean size on average, with every clear sign right, which narrowly fails a mark that was set beforehand. It was worst in iron and for both vacancies that were checked, whose contractions came out about twice the measured ones. No compound was checked. The series' departures from straight lines depend on the k-mesh, and are unsure.", "definitions": "Strain and stress are positive in tension. The conventional cell's a lies along x and its b in the plane of x and y, and tensors are listed as xx, yy, zz, yz, xz and xy. The elastic dipole is minus the formation energy's slope in the strain, with the atoms' chemical potentials fixed. The relaxation volume is that energy's slope in the pressure, where 1 Å³ is 6.24 meV/GPa. It's the crystal's change of volume at a fixed number of sites. An atom's listed neighbours are only its nearest, and may leave out bonds that are over about a tenth longer. Under biaxial strain the crystal is a film on the named plane with a free face, and under uniaxial stress a bar along the named direction with free sides, both by linear elasticity.", "notes": ["In this host the slopes under biaxial strain or uniaxial stress may depend on the k-mesh. In three of eight repeats on a finer k-mesh in non-cubic metals, a single defect's slope under biaxial strain or uniaxial stress moved by 12 to 17%, while its volume held.", "At a volume change of -1.5% in PBEsol, the defect may have changed its form, as its spin moved.", "At a biaxial strain of -2% in PBEsol, the defect may have changed its form, as its spin moved.", "At a biaxial strain of +2% in PBEsol, the defect may have changed its form, as its spin moved."], "host_crystal": {"space_group": "I4/mcm", "a_b_c_Å": {"PBEsol": [5.999, 5.999, 4.818], "r²SCAN": [6.001, 6.001, 4.8], "RPBE": [6.107, 6.107, 4.913]}, "volume_per_atom_Å3": {"PBEsol": 14.45, "r²SCAN": 14.4, "RPBE": 15.27}, "bulk_modulus_GPa": {"PBEsol": 109, "r²SCAN": 114, "RPBE": 94}, "elastic_constants_in_PBEsol_GPa": {"C11": 186, "C12": 78, "C13": 65, "C33": 194, "C44": 33, "C66": 54}}, "structure_in_PBEsol": {"point_group_within_0.04_Å": "mm2", "in_words": "One V has 1 Al at 2.58 Å, 4 Cu at 2.66 Å and 2 Al at 2.85 Å, and lies 0.20 Å from a site of Al, which in the perfect crystal has 5 neighbours at a mean 2.59 Å. The largest moments, in μB, are 1.02 on V.", "nearest_atoms_Å": ["V 0.00 0.00 0.00", "Al -1.83 -1.83 0.00", "Cu -0.84 2.22 1.20", "Cu -0.84 2.22 -1.20", "Cu 2.22 -0.84 -1.20", "Cu 2.22 -0.84 1.20", "Al 1.18 1.18 2.32", "Al 1.18 1.18 -2.32"]}, "change_in_the_cell's_moment_μB": {"PBEsol": 1.0, "r²SCAN": 2.4, "RPBE": 1.9}, "guest's_moment_μB": {"PBEsol": 1.0, "r²SCAN": 2.2, "RPBE": 1.9}, "Bader_charges_and_volumes_in_PBEsol": "V +0.42 e and 14.3 Å³; the perfect host's Al +0.90 e and 11.9 Å³; the perfect host's Cu -1.81 e and 19.5 Å³", "elastic_dipole_eV": {"PBEsol": [-2.2, -2.2, -3.8, 0.0, 0.0, -0.3], "r²SCAN": [-0.3, -0.3, -2.0, 0.0, 0.0, -0.3], "RPBE": [-0.9, -0.9, -2.7, 0.0, 0.0, -0.2]}, "relaxation_volume_Å3": {"PBEsol": -4.0, "r²SCAN": -1.3, "RPBE": -2.6}, "slopes_of_the_formation_energy": {"meV_per_%_of_biaxial_strain": {"(0 0 1)": {"PBEsol": 18, "r²SCAN": -8, "RPBE": 1}}, "meV_per_%_of_strain_under_uniaxial_stress": {"[1 0 0]": {"PBEsol": 6, "r²SCAN": -3, "RPBE": 0}}}, "agreement_of_the_methods": "Each of the defect's volumes and slopes has 3 methods. Of the 2 that aren't close to zero, they differ on the sign of 1 (the biaxial slope for the defect on (0 0 1)), and their range is a median 106% of the largest size.", "series_in_PBEsol": {"hydrostatic_pressure": {"volume_change_%": [-1.5, 0.0, 1.5], "pressure_GPa": [1.69, 0.0, -1.58], "defect": {"change_in_formation_energy_meV": [-42, 0, 40], "mean_distance_from_V_to_its_3_nearest_Al_Å": [2.747, 2.762, 2.777]}}, "biaxial_strain_on_(0 0 1)": {"strain_%": [-2.0, -1.0, 0.0, 1.0, 2.0], "stress_GPa": [-4.53, -2.26, 0.0, 2.13, 4.16], "volume_change_per_unit_strain": 1.33, "defect": {"change_in_formation_energy_meV": [-42, -21, 0, 12, 6], "mean_distance_from_V_to_its_3_nearest_Al_Å": [2.747, 2.758, 2.762, 2.764, 2.766]}}, "uniaxial_stress_along_[1 0 0]": {"strain_%": [-1.0, 0.0, 1.0], "stress_GPa": [-1.43, 0.0, 1.45], "volume_change_per_unit_strain": 0.44, "defect": {"change_in_formation_energy_meV": [-9, 0, 2], "mean_distance_from_V_to_its_3_nearest_Al_Å": [2.762, 2.762, 2.763]}}}, "run_times": ["PBEsol relaxation, in the DFT code (96 atoms): 60 s on 32 vCPUs (AMD EPYC).", "PBEsol relaxation and search for lower states of the perfect supercell, in the DFT code (96 atoms): 37 s on 32 vCPUs (AMD EPYC).", "PBEsol relaxation and search for lower states, in the DFT code (96 atoms): 398 s on 32 vCPUs (AMD EPYC).", "PBEsol relaxations and searches for lower states under strain of the perfect supercell, in the DFT code, 3 runs (96 atoms): 70 to 139 s each on 32 vCPUs (AMD EPYC).", "PBEsol relaxations and searches for lower states under strain, in the DFT code, 3 runs (96 atoms): 1,821 to 7,840 s each on 32 vCPUs (Intel Xeon).", "r²SCAN relaxation and search for lower states of the perfect supercell, in the DFT code (96 atoms): 51 s on 32 vCPUs (AMD EPYC).", "r²SCAN relaxation and search for lower states, in the DFT code (96 atoms): 4,157 s on 32 vCPUs (Intel Xeon).", "RPBE relaxation and search for lower states of the perfect supercell, in the DFT code (96 atoms): 33 s on 32 vCPUs (AMD EPYC).", "RPBE relaxation and search for lower states, in the DFT code (96 atoms): 354 s on 32 vCPUs (AMD EPYC)."]}